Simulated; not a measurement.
{"formula": "FeGa2SeS3", "space_group": "P1", "property": "refractive index and optical absorption", "method": {"name": "r²SCAN by independent particles, moved to HSE06's gap, without excitons, local fields, phonons or spin–orbit coupling", "program": "dft", "known_error": "We have no test on magnets, and in our tests on 54 other crystals with direct gaps over 1.2 eV, it missed the refractive index measured below the gap by 3% on average."}, "notes": ["HSE06 can open a false gap in a magnetic chalcogenide, pnictide or intermetallic compound of V, Cr, Fe, Co or Ni that is really a metal, or make a real gap far too wide: in one of our tests three times the measured one.", "The onsets share the error of HSE06's gap. In our tests on 44 magnetic insulators of 3d metals, HSE06 missed the measured gap, mostly an edge of absorption, by 0.7 eV on average, and was usually too wide.", "The remaining notes are on the crystal's structure and ground state.", "r²SCAN can choose the wrong magnetic order, or give one to a crystal that really has none."], "caution": "Some of these results are doubtful; see the notes after them.", "values": {"refractive_index_at_long_wavelengths": 2.27, "electronic_permittivity": 5.15, "refractive_index_at_589_nm": 2.35, "refractive_index_at_589_nm_by_polarisation": {"at 40° from c": 2.34, "at 22° from b": 2.36, "at 18° from a": 2.37}, "birefringence_at_long_wavelengths": 0.026, "birefringence_at_589_nm": 0.025, "abbe_number": 19, "onset_of_direct_absorption_at_1_per_μm_eV": 3.02, "onset_above_band_gap_eV": 0.23, "onset_of_direct_absorption_at_10_per_μm_eV": 4.33, "direct_absorption_at_589_nm_per_μm": 0, "efficiency_of_an_ideal_solar_cell_0.5_μm_thick_by_direct_absorption_percent": 3.6}, "structure": {"cell": {"a": 5.407, "b": 5.491, "c": 6.4, "alpha": 114.37, "beta": 114.25, "gamma": 90.8}, "sites": [["Fe", "1a", 0, 0, 0], ["Ga", "1a", 0.2315, 0.745, 0.4884], ["Ga", "1a", 0.485, 0.5052, 0.9918], ["Se", "1a", 0.6152, 0.1326, 0.7213], ["S", "1a", 0.112, 0.62, 0.7393], ["S", "1a", 0.3656, 0.3847, 0.2469], ["S", "1a", 0.8616, 0.8703, 0.2457]], "relaxed_in": "r²SCAN", "starting_structure": "a calculated one from the Open Quantum Materials Database"}, "ground_state": {"method": "r²SCAN", "program": "dft", "energy_above_hull_meV_per_atom": 15, "magnetic_order": "antiferromagnetic"}, "notes_on_the_results": {"notes": ["Every transition is moved up by 2.16 eV, which makes the least direct gap 3.02 eV, as in HSE06. The band gap in HSE06 is 2.79 eV, and without phonons nothing is absorbed between the two.", "The transition across r²SCAN's least direct gap is forbidden or nearly so: its Kane energy 2|p|²/m is under 0.01 eV. No transition at that point up to 3.0 eV higher has a mean Kane energy of 1 eV.", "The polarisations' onsets lie close together: their spread, from where one reaches 1 per μm to where all do, is 0.02 eV.", "Up to 10 eV, the mean ε₂, smoothed by 0.1 eV, has peaks of 0.47 at 3.4 eV, 0.57 at 3.9 eV and 8.3 at 8.8 eV.", "Sunlight (AM1.5G) offers 3.2 mA/cm² above the band gap of 2.79 eV, of which a film 500 nm thick on a mirror, with no reflection at its front, absorbs 1.6 by direct transitions. With only the radiative loss of a perfect absorber with that gap, a film's efficiency would be 3.6%. That is as uncertain as the absorption near the edge.", "The shift exceeds the gap that it corrects, so the strength of the absorption near the edge is uncertain. Where that absorption is strong, the index is uncertain too, even at long wavelengths. In a magnet one shift for all transitions is crude, and those within an ion's own shell, which colour many such crystals, are missing.", "The remaining notes are on the crystal's structure and ground state.", "Without a U, the gap in r²SCAN of a compound with moments on an open d shell can be several times too narrow."]}, "run_times": {"this_property": ["HSE06 single point with band energies (14 atoms, 24 k-points, bands at 5 k-points, spin-polarised): 75 s on 16 vCPUs (AMD EPYC).", "r²SCAN single point with independent-particle optics (14 atoms, 147 k-points, 144 bands, k·p interpolation between the k-points, spin-polarised): 2.4 min on 16 vCPUs (AMD EPYC).", "r²SCAN single point with independent-particle optics (14 atoms, 147 k-points, 1 k-point for the optics, 31 empty bands, spin-polarised): 2.2 min on 16 vCPUs (AMD EPYC).", "Together these used 94 vCPU-minutes."]}}